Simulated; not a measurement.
{"formula": "Na4SeO5", "space_group": "P-1", "property": "electric field gradients and quadrupole couplings", "method": {"name": "r²SCAN", "program": "dft", "known_error": "In our tests on 74 crystals, 83 quadrupole couplings of various elements lay typically 10% from the measured ones, and within 25% four times in five, though small ones can be far off."}, "notes": ["The gradients are for atoms at rest. Vzz is the tensor's principal value of largest size. A coupling is the size of eQVzz/h, for the isotope's tabulated quadrupole moment Q (Stone, IAEA, INDC(NDS)-0833, 2021). A site's number counts its element's sites in the structure's order.", "The remaining notes are on the crystal's structure and ground state.", "The gap in r²SCAN is typically 20 to 30% too narrow, by our tests."], "caution": "Some of these results are doubtful; see the notes after them.", "values": {"sites": {"Na1": {"Vzz_1e21_V_per_m2": 2.69, "asymmetry": 0.88, "Vzz_axis": "at 89° to its shortest bond (to O)", "isotope": "23Na", "quadrupole_coupling_size_MHz": 6.77, "highest_NQR_line_MHz": 3.8}, "Na2": {"Vzz_1e21_V_per_m2": 1.99, "asymmetry": 0.27, "Vzz_axis": "at 90° to its shortest bond (to O)", "isotope": "23Na", "quadrupole_coupling_size_MHz": 5.0, "highest_NQR_line_MHz": 2.53}, "Na3": {"Vzz_1e21_V_per_m2": -1.01, "asymmetry": 0.52, "Vzz_axis": "at 20° to its shortest bond (to O)", "isotope": "23Na", "quadrupole_coupling_size_MHz": 2.55, "highest_NQR_line_MHz": 1.33}, "Na4": {"Vzz_1e21_V_per_m2": -2.01, "asymmetry": 0.41, "Vzz_axis": "at 13° to its shortest bond (to O)", "isotope": "23Na", "quadrupole_coupling_size_MHz": 5.04, "highest_NQR_line_MHz": 2.59}, "Na5": {"Vzz_1e21_V_per_m2": 1.2, "asymmetry": 0.33, "Vzz_axis": "at 83° to its shortest bond (to O)", "isotope": "23Na", "quadrupole_coupling_size_MHz": 3.02, "highest_NQR_line_MHz": 1.54}, "Na6": {"Vzz_1e21_V_per_m2": 1.44, "asymmetry": 0.59, "Vzz_axis": "at 80° to its shortest bond (to O)", "isotope": "23Na", "quadrupole_coupling_size_MHz": 3.63, "highest_NQR_line_MHz": 1.92}, "Na7": {"Vzz_1e21_V_per_m2": -1.27, "asymmetry": 0.9, "Vzz_axis": "at 22° to its shortest bond (to O)", "isotope": "23Na", "quadrupole_coupling_size_MHz": 3.19, "highest_NQR_line_MHz": 1.79}, "Na8": {"Vzz_1e21_V_per_m2": 1.85, "asymmetry": 0.61, "Vzz_axis": "at 80° to its shortest bond (to O)", "isotope": "23Na", "quadrupole_coupling_size_MHz": 4.64, "highest_NQR_line_MHz": 2.46}, "Na9": {"Vzz_1e21_V_per_m2": 1.29, "asymmetry": 0.58, "Vzz_axis": "at 65° to its shortest bond (to O)", "isotope": "23Na", "quadrupole_coupling_size_MHz": 3.25, "highest_NQR_line_MHz": 1.71}, "Se1": {"Vzz_1e21_V_per_m2": 5.46, "asymmetry": 0.15}, "Se2": {"Vzz_1e21_V_per_m2": 3.97, "asymmetry": 0.18}, "O1": {"Vzz_1e21_V_per_m2": 17.4, "asymmetry": 0.43, "isotope": "17O", "quadrupole_coupling_size_MHz": 10.8, "highest_NQR_line_MHz": 3.13}, "O2": {"Vzz_1e21_V_per_m2": 16.6, "asymmetry": 0.04, "isotope": "17O", "quadrupole_coupling_size_MHz": 10.3, "highest_NQR_line_MHz": 3.09}, "O3": {"Vzz_1e21_V_per_m2": 16.7, "asymmetry": 0.37, "isotope": "17O", "quadrupole_coupling_size_MHz": 10.3, "highest_NQR_line_MHz": 3.02}, "O4": {"Vzz_1e21_V_per_m2": 17.0, "asymmetry": 0.34, "isotope": "17O", "quadrupole_coupling_size_MHz": 10.5, "highest_NQR_line_MHz": 3.08}, "O5": {"Vzz_1e21_V_per_m2": 16.9, "asymmetry": 0.37, "isotope": "17O", "quadrupole_coupling_size_MHz": 10.5, "highest_NQR_line_MHz": 3.06}, "O6": {"Vzz_1e21_V_per_m2": 16.8, "asymmetry": 0.45, "isotope": "17O", "quadrupole_coupling_size_MHz": 10.4, "highest_NQR_line_MHz": 3.0}, "O7": {"Vzz_1e21_V_per_m2": 16.9, "asymmetry": 0.06, "isotope": "17O", "quadrupole_coupling_size_MHz": 10.5, "highest_NQR_line_MHz": 3.14}, "O8": {"Vzz_1e21_V_per_m2": 17.3, "asymmetry": 0.42, "isotope": "17O", "quadrupole_coupling_size_MHz": 10.7, "highest_NQR_line_MHz": 3.11}, "O9": {"Vzz_1e21_V_per_m2": 17.3, "asymmetry": 0.46, "isotope": "17O", "quadrupole_coupling_size_MHz": 10.7, "highest_NQR_line_MHz": 3.09}, "O10": {"Vzz_1e21_V_per_m2": 17.3, "asymmetry": 0.41, "isotope": "17O", "quadrupole_coupling_size_MHz": 10.7, "highest_NQR_line_MHz": 3.12}}}, "structure": {"cell": {"a": 5.561, "b": 9.82, "c": 9.828, "alpha": 113.35, "beta": 96.34, "gamma": 95.92}, "sites": [["Na", "1a", 0, 0, 0], ["Na", "1h", 0.5, 0.5, 0.5], ["Na", "2i", 0.0015, 0.3982, 0.6009], ["Na", "2i", 0.0064, 0.8083, 0.2002], ["Na", "2i", 0.2372, 0.5497, 0.9358], ["Na", "2i", 0.2482, 0.9422, 0.5432], ["Na", "2i", 0.2687, 0.3581, 0.1544], ["Na", "2i", 0.2791, 0.1643, 0.3622], ["Na", "2i", 0.4949, 0.9009, 0.0956], ["Se", "2i", 0.2139, 0.7797, 0.755], ["Se", "2i", 0.484, 0.2952, 0.7335], ["O", "2i", 0.0523, 0.3511, 0.3422], ["O", "2i", 0.1186, 0.9464, 0.7719], ["O", "2i", 0.1355, 0.7738, 0.9263], ["O", "2i", 0.208, 0.6088, 0.1907], ["O", "2i", 0.2097, 0.1906, 0.6035], ["O", "2i", 0.3257, 0.7288, 0.5839], ["O", "2i", 0.3825, 0.318, 0.8982], ["O", "2i", 0.4001, 0.8773, 0.3167], ["O", "2i", 0.412, 0.4539, 0.7081], ["O", "2i", 0.4773, 0.157, 0.1521]], "relaxed_in": "r²SCAN", "starting_structure": "a calculated one from the Materials Project"}, "ground_state": {"method": "r²SCAN", "program": "dft", "energy_above_hull_meV_per_atom": 0, "magnetic_order": "none"}, "notes_on_the_results": {"notes": ["Where the asymmetry is near 1, Vzz's sign and axis say little.", "The remaining notes are on the crystal's structure and ground state.", "Learned potentials relaxed some other structures of this formula and put them higher, and DFT didn't calculate them, so one may still be lower."]}, "run_times": {"this_property": ["r²SCAN single point with electric field gradients (40 atoms, 96 k-points): 25 s on 16 vCPUs (AMD EPYC)."]}}